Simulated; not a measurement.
{"formula": "Y2PdPt", "space_group": "Pmc2_1", "property": "electric field gradients and quadrupole couplings", "method": {"name": "r²SCAN", "program": "our DFT code", "known_error": "These runs use's own PAW data, which differ from the ground state's."}, "notes": ["The gradients are for atoms at rest. Vzz is the tensor's principal value of largest size. A coupling is the size of eQVzz/h, for the isotope's tabulated quadrupole moment Q (Stone, IAEA, INDC(NDS)-0833, 2021). A site's number counts its element's sites in the structure's order.", "Spin–orbit coupling is left out, which can move the gradients at and beside Pt. In our tests it moved some heavy elements' by next to nothing, and Bi's in Bi₂Se₃ by over half.", "We haven't compared a gradient at Pt with measurement, so the known error doesn't cover it."], "caution": "Some of these results are doubtful; see the notes after them.", "structure": {"cell": {"a": 4.536, "b": 5.543, "c": 7.045}, "sites": [["Y", "2a", 0, 0.1041, 0], ["Y", "2b", 0.5, 0.3875, 0.3673], ["Pd", "2a", 0, 0.4067, 0.6436], ["Pt", "2b", 0.5, 0.1017, 0.7262]], "relaxed_in": "r²SCAN", "starting_structure": "a calculated one from the Open Quantum Materials Database"}, "values": {"sites": {"Y1": {"Vzz_1e21_V_per_m2": 5.17, "asymmetry": 0.33}, "Y2": {"Vzz_1e21_V_per_m2": -4.39, "asymmetry": 0.57}, "Pd": {"Vzz_1e21_V_per_m2": -7.32, "asymmetry": 0.44, "isotope": "105Pd", "quadrupole_coupling_size_MHz": 117, "highest_NQR_line_MHz": 33.9}, "Pt": {"Vzz_1e21_V_per_m2": -17.5, "asymmetry": 0.7, "Vzz_axis": "along a"}}}, "ground_state": {"method": "r²SCAN", "program": "our DFT code", "energy_above_hull_meV_per_atom": 0, "magnetic_order": "none"}, "notes_on_the_results": {"notes": ["By Löwdin's projections in our DFT code, Pt's d orbitals hold 9.07 electrons, and dxy + dx²−y² − (dxz + dyz)/2 − dz² is +0.02, with z along the axis of Vzz. These counts move charge from anions to cations, so they compare only between sites with like neighbours, and to about 0.03 electron. A positive imbalance makes Vzz more positive, but uneven p orbitals, which aren't counted, often outweigh it.", "The gradient at Pd and Pt is what is left of large parts that cancel. In our repeats of gradients over 0.3 × 10²¹ V/m² that passed our other checks, our DFT code's and VASP's sizes differed by over a quarter at 3 of 36 sites of Pd.", "At Y1, Y2 and Pd, a coarser mesh of k-points may change the gradient by up to a quarter, or by 0.04 × 10²¹ V/m² where it is small."]}, "run_times": {"this_property": ["Our DFT code, r²SCAN single point with electric field gradients (8 atoms, 2,268 k-points): 2.3 min on 4 vCPUs (Intel Xeon).", "Our DFT code, r²SCAN single point with electric field gradients on a coarser k-mesh as a check (8 atoms, 1,078 k-points): 2.6 min on 4 vCPUs (Intel Xeon).", "Our DFT code, r²SCAN single point (8 atoms, 480 k-points): 80 s on 4 vCPUs (AMD EPYC).", "Together these used 25 vCPU-minutes."]}}